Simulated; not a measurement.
{"formula": "Eu3SnI8", "space_group": "R-3m", "property": "orbital make-up of the electronic states", "method": {"name": "r²SCAN+rVV10, with Löwdin's projections of the states", "program": "our DFT code", "known_error": "In our tests on 61 crystals, our DFT code and VASP agreed within 0.05 eV on a centre and 1 point on a share nine times in ten, but another choice of orbitals often changes a share by 10 to 60% of itself, and typically moves a centre by 0.1 eV, or by 0.3 for an early metal's d and 0.7 for a metal's p."}, "notes": ["Our DFT code projects the states on free atoms' orbitals, made orthogonal by Löwdin's method, and our own script averages over energy, so counts and shares are approximate.", "A shell's centre is the mean energy of the middle 80% of its filled states, over all its element's atoms, and its marks are the means around their 10% and 90% points. Its count includes its share of the bonds, so a formally empty shell has one too.", "Energies are from the valence-band top, and states are counted down to −12 eV, or −17 for Eu 5d, Sn 5s, Sn 5p and I 5p. A shell may have gaps between its marks, so its centre is a mean and needn't be a level. Weight in a distant band can pull a mark far out, and the centre too.", "The shares of the highest filled and the lowest empty state are means over any states that are degenerate with them. Those within 0.3 eV can differ, since a flatter band nearby can outweigh that state.", "The rest of the states lies in shells that aren't named, such as most elements' outer s, or in no orbital, as between the atoms. Most metals' empty p shells aren't projected on, so their neighbours' counts and shares take in part of that weight.", "The d shell of Eu is wide enough to take in part of the neighbours' states, so its weight in the filled states can be too high.", "These states are calculated without spin–orbit coupling, which would split Eu 4f, I 5p and Sn 5p, and could mix or swap the make-up of the band edges.", "The remaining notes are on the crystal's structure and ground state.", "r²SCAN can make the volume of a compound of divalent Eu 5% too small.", "r²SCAN puts europium's filled 4f states too high, so the real gap may be much wider than r²SCAN's.", "The ground state's two gaps alone don't show whether spin–orbit coupling has inverted the bands.", "With spin–orbit coupling a gap in r²SCAN+rVV10 is usually too narrow, unless the bands are inverted, so it needn't be nearer the real one than the gap without.", "r²SCAN+rVV10 can choose the wrong magnetic order, or give one to a crystal that really has none."], "caution": "The crystal's structure or ground state is in some doubt; see the notes after the results.", "structure": {"cell": {"a": 4.6, "c": 84.051}, "sites": [["Eu", "3a", 0, 0, 0], ["Eu", "6c", 0, 0, 0.4173], ["Sn", "3b", 0, 0, 0.5], ["I", "6c", 0, 0, 0.062], ["I", "6c", 0, 0, 0.1453], ["I", "6c", 0, 0, 0.2275], ["I", "6c", 0, 0, 0.3114]], "relaxed_in": "r²SCAN+rVV10", "starting_structure": "a calculated one, made by putting other elements into a structure from the Materials Project or the Crystallography Open Database and relaxing it with the learned potential PET-OMat"}, "values": {"filled_shells": {"Eu 5d": {"electrons_per_atom": 1.3, "centre_eV": null, "lower_mark_eV": null, "upper_mark_eV": -3.3}, "Eu 4f": {"electrons_per_atom": 7.0, "centre_eV": -0.15, "lower_mark_eV": -0.2, "upper_mark_eV": -0.1}, "Sn 5s": {"electrons_per_atom": 2.0, "centre_eV": -7.12, "lower_mark_eV": -9.2, "upper_mark_eV": -2.1}, "Sn 5p": {"electrons_per_atom": 1.6, "centre_eV": null, "lower_mark_eV": null, "upper_mark_eV": -3.7}, "I 5p": {"electrons_per_atom": 5.3, "centre_eV": -3.8, "lower_mark_eV": -4.8, "upper_mark_eV": -3.0}}, "shares_within_0.3_eV_of_the_valence_band_top_percent": {"Eu 4f": 99, "I 5p": 1}, "shares_within_0.3_eV_of_the_conduction_band_bottom_percent": {"Sn 5p": 79, "I 5p": 8, "the rest": 13}, "shares_of_the_highest_filled_state_percent": {"Eu 4f": 95, "I 5p": 5}, "shares_of_the_lowest_empty_state_percent": {"Sn 5p": 80, "I 5p": 5, "Eu 4f": 1, "the rest": 14}, "other_spins_edge_below_the_valence_band_top_eV": 1.97, "other_spins_edge_above_the_conduction_band_bottom_eV": 0.0, "top_and_bottom_have_opposite_spins": true}, "ground_state": {"method": "r²SCAN+rVV10", "program": "our DFT code", "energy_above_hull_meV_per_atom": 10, "magnetic_order": "ferromagnetic", "kind_of_order_is_decided_in_this_method": false}, "notes_on_the_results": {"notes": ["Part of Eu 5d lies far down, among the s bands, which pull its lower mark down to −13.9 eV, and can pull its centre too, which comes out at −5.39 eV, so neither is given as a value.", "Part of Sn 5p lies far down, among the s bands, which pull its lower mark down to −12.7 eV, and can pull its centre too, which comes out at −5.23 eV, so neither is given as a value.", "The remaining notes are on the crystal's structure and ground state.", "The magnetic order is undecided, since the lowest states are too close to rank with confidence."]}, "run_times": {"this_property": ["Our DFT code, r²SCAN+rVV10 single point with density of states (12 atoms, 8×8×8 k-mesh, 14×14×14 k-mesh for the density of states, spin-polarised): 12 min on 16 vCPUs (Intel Xeon)."]}}